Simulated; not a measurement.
{"formula": "Tl3U2VS6", "space_group": "C2/m", "property": "magnetic ground state among collinear orders", "method": {"name": "r²SCAN", "program": "dft", "known_error": "On compounds of Ce, Yb and the actinides in our tests, it told rightly whether a magnet has a net moment or is an antiferromagnet in 29 of 41, and gave moments to 30 of 43 that have no magnetic order. Its competing phases and elements may have used any of our builds. Put on one zero, their energies agreed within 0.13 meV per atom in nine of ten, but about one magnetic run in fifty ended in another state."}, "notes": ["The moments are spins alone, and a site's is that within a sphere whose radius is about 0.4 of its atom's shortest bond.", "A label such as S1 counts that element's sites, in the structure's order.", "The values with spin–orbit coupling rest on a further run, with no atom moved and the spins started along c. All the others leave it out. A small change in an actinide's spin doesn't show that the coupling matters little.", "A partly filled 5f shell has several states in r²SCAN, and a calculation can end in one that is up to 0.1 eV per atom above the lowest, with another gap and another ranking of the magnetic orders.", "The moments on uranium are the spins alone, without the orbital moment, which opposes the spin and is usually as large or larger. The real moments on uranium, and their order, may be quite different, or they may vanish.", "r²SCAN puts the filled 5f levels of uranium too high and the empty ones too low, so the real gap may be much wider than r²SCAN's.", "The ground state's two gaps alone don't show whether spin–orbit coupling has inverted the bands."], "caution": "Some of these results are doubtful; see the notes after them.", "structure": {"cell": {"a": 6.925, "b": 11.734, "c": 7.861, "beta": 106.83}, "sites": [["Tl", "2a", 0, 0, 0], ["Tl", "4g", 0, 0.3315, 0], ["U", "4h", 0, 0.1676, 0.5], ["V", "2d", 0, 0.5, 0.5], ["S", "4i", 0.2461, 0, 0.6958], ["S", "8j", 0.221, 0.3419, 0.6934]], "relaxed_in": "r²SCAN", "starting_structure": "a calculated one from the Alexandria database"}, "values": {"magnetic_order": "ferromagnetic", "kind_of_order_is_decided_in_this_method": false, "net_moment_μB_per_formula_unit": 8.0, "magnetisation_T": 0.3, "site_moments_μB": {"U": 2.28, "V": 2.39, "S1": -0.05, "S2": -0.04}, "with_spin_orbit": {"sizes_of_spin_moments_μB": {"U": 2.11, "V": 2.39}, "net_spin_moment_μB_per_formula_unit": 7.72}, "without_it_on_the_same_k_points": {"sizes_of_spin_moments_μB": {"U": 2.28, "V": 2.39}, "net_spin_moment_μB_per_formula_unit": 8.0}, "list_of_orders": [{"order": "spins opposed in half of the U–V pairs at 3.94 Å, all at 3.97 Å and half at 7.87 Å", "energy_meV_per_magnetic_atom": -33}, {"order": "spins opposed in none of the U–V pairs at 3.94 Å, none at 3.97 Å and all at 7.87 Å", "energy_meV_per_magnetic_atom": -29}, {"order": "spins opposed in all of the U–V pairs at 3.94 Å, all at 3.97 Å and none at 7.87 Å", "energy_meV_per_magnetic_atom": -17.3}, {"order": "U opposed to V (spins opposed in all of the U–V pairs at 3.94 Å, all at 3.97 Å and all at 7.87 Å)", "energy_meV_per_magnetic_atom": -16.7}, {"order": "parallel spins", "energy_meV_per_magnetic_atom": 0}]}, "ground_state": {"method": "r²SCAN", "program": "dft", "energy_above_hull_meV_per_atom": 45}, "notes_on_the_results": {"notes": ["By their coarse meshes of k-points, the list's energies can be several meV off.", "The magnetic order is undecided, since the runs disagree on how the lowest states rank. One of them has a net moment of 2.0 μB per formula unit, and the values are for another.", "This is the lowest state found from 12 collinear starts. The list's distances and energies, per U or V atom, are from rougher runs with fewer k-points, on the structure to which parallel spins first relaxed. With the two compared states relaxed and with the full k-points, the best other state lies 13.1 meV per U or V atom higher. The list leaves out further states, from −12.8 up.", "The rougher runs and the final ones disagree by far more than their k-points explain, so they probably reached different fillings of the orbitals. So the differences from parallel spins in the list aren't couplings of the spins, and the order is in doubt."]}}